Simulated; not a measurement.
{"formula": "C7H4N2F2", "space_group": "P-1", "property": "electric field gradients and quadrupole couplings", "method": {"name": "r²SCAN+rVV10", "program": "dft", "known_error": "In our tests on 74 crystals, 83 quadrupole couplings of various elements lay typically 10% from the measured ones, and within 25% four times in five, though small ones can be far off."}, "notes": ["The gradients are for atoms at rest. Vzz is the tensor's principal value of largest size. A coupling is the size of eQVzz/h, for the isotope's tabulated quadrupole moment Q (Stone, IAEA, INDC(NDS)-0833, 2021). A site's number counts its element's sites in the structure's order.", "Our tests had no ²H, and no ¹⁴N in a molecule. Where water or a CH₃, NH₃ or NH₄ group turns, a measured coupling is an average, and can be far smaller.", "The remaining notes are on the crystal's structure and ground state.", "In a crystal of molecules, the gap in r²SCAN+rVV10 was typically 35 to 45% narrower than by G₀W₀ in our tests."], "values": {"sites": {"C1": {"Vzz_1e21_V_per_m2": 3.5, "asymmetry": 0.66}, "C2": {"Vzz_1e21_V_per_m2": -2.47, "asymmetry": 0.52}, "C3": {"Vzz_1e21_V_per_m2": 3.11, "asymmetry": 0.31}, "C4": {"Vzz_1e21_V_per_m2": 3.34, "asymmetry": 0.3}, "C5": {"Vzz_1e21_V_per_m2": -3.64, "asymmetry": 0.07}, "C6": {"Vzz_1e21_V_per_m2": 2.41, "asymmetry": 0.38}, "C7": {"Vzz_1e21_V_per_m2": -5.73, "asymmetry": 0.67}, "H1": {"Vzz_1e21_V_per_m2": 2.79, "asymmetry": 0.07, "isotope": "2H", "quadrupole_coupling_size_MHz": 0.193, "highest_NQR_line_MHz": 0.148}, "H2": {"Vzz_1e21_V_per_m2": 2.74, "asymmetry": 0.06, "isotope": "2H", "quadrupole_coupling_size_MHz": 0.189, "highest_NQR_line_MHz": 0.145}, "H3": {"Vzz_1e21_V_per_m2": 2.75, "asymmetry": 0.06, "isotope": "2H", "quadrupole_coupling_size_MHz": 0.19, "highest_NQR_line_MHz": 0.145}, "H4": {"Vzz_1e21_V_per_m2": 2.47, "asymmetry": 0.02, "isotope": "2H", "quadrupole_coupling_size_MHz": 0.171, "highest_NQR_line_MHz": 0.129}, "N1": {"Vzz_1e21_V_per_m2": -10.3, "asymmetry": 0.38, "Vzz_axis": "at 58° to its shortest bond (to C)", "isotope": "14N", "quadrupole_coupling_size_MHz": 5.11, "highest_NQR_line_MHz": 4.31}, "N2": {"Vzz_1e21_V_per_m2": -8.22, "asymmetry": 0.01, "Vzz_axis": "towards a neighbouring C", "isotope": "14N", "quadrupole_coupling_size_MHz": 4.06, "highest_NQR_line_MHz": 3.05}, "F1": {"Vzz_1e21_V_per_m2": 27.6, "asymmetry": 0.12}, "F2": {"Vzz_1e21_V_per_m2": 27.3, "asymmetry": 0.11}}}, "structure": {"cell": {"a": 3.879, "b": 6.536, "c": 12.813, "alpha": 103.44, "beta": 96.57, "gamma": 92.96}, "sites": [["C", "2i", -0.005, 0.3705, 0.178], ["C", "2i", 0.0673, 0.6384, 0.3423], ["C", "2i", 0.1168, 0.2311, 0.7124], ["C", "2i", 0.1236, 0.4347, 0.2872], ["C", "2i", 0.2038, 0.7143, 0.4536], ["C", "2i", 0.236, 0.3143, 0.8211], ["C", "2i", 0.4362, 0.1889, 0.8887], ["H", "2i", 0.0374, 0.2152, 0.1317], ["H", "2i", 0.1654, 0.0727, 0.6716], ["H", "2i", 0.2666, 0.3312, 0.3279], ["H", "2i", 0.3381, 0.7204, 0.0594], ["N", "2i", 0.1826, 0.508, 0.8755], ["N", "2i", 0.3203, 0.7754, 0.5434], ["F", "2i", 0.2225, 0.1224, 0.9549], ["F", "2i", 0.4639, 0.9892, 0.1762]], "relaxed_in": "r²SCAN+rVV10", "starting_structure": "a measured one from the Crystallography Open Database"}, "ground_state": {"method": "r²SCAN+rVV10", "program": "dft", "energy_above_hull_meV_per_atom": 361, "magnetic_order": "none"}, "notes_on_the_results": {"notes": ["By Löwdin's projections, N1's p orbital along the axis of Vzz holds 1.62 electrons, and the two across it 1.12 each on average; N2's p orbital along the axis of Vzz holds 1.49 electrons, and the two across it 1.10 each on average. These counts move charge from anions to cations, so they compare only between sites with like neighbours, and to about 0.03 electron. In our tests such counts followed large changes of a gradient, but not always those of about 10%.", "The remaining notes are on the crystal's structure and ground state.", "Its volume ends 8% smaller than in the measured structure from which it began. The calculation leaves out thermal and zero-point expansion."]}, "run_times": {"this_property": ["r²SCAN+rVV10 single point with electric field gradients (30 atoms, 150 k-points): 18 s on 16 vCPUs (Intel Xeon).", "r²SCAN+rVV10 single point (30 atoms, 150 k-points): 21 s on 16 vCPUs (Intel Xeon).", "Together these used 10 vCPU-minutes."]}}